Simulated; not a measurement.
{"formula": "Mn3CrO8", "space_group": "R-3m", "property": "refractive index and optical absorption", "method": {"name": "r²SCAN+U+rVV10 by independent particles, moved to HSE06's gap, without excitons, local fields, phonons or spin–orbit coupling", "program": "dft", "known_error": "We have no test on magnets, and in our tests on 54 other crystals with direct gaps over 1.2 eV, it missed the refractive index measured below the gap by 3% on average."}, "notes": ["HSE06 can hold up moments and open a false gap in a compound that is really a metal, as many with one d electron or a mixed valence are.", "The onsets share the error of HSE06's gap. In our tests on 44 magnetic insulators of 3d metals, HSE06 missed the measured gap, mostly an edge of absorption, by 0.7 eV on average, and was usually too wide.", "Coordinates of k are in the reciprocal axes of the conventional cell.", "The remaining notes are on the crystal's structure and ground state.", "In our tests on oxides, the gap in r²SCAN with a U missed measured ones by 0.5 eV on average, and was about as often too wide as too narrow.", "r²SCAN+U+rVV10 can choose the wrong magnetic order, or give one to a crystal that really has none."], "caution": "Some of these results are doubtful; see the notes after them.", "values": {"refractive_index_at_long_wavelengths": 2.51, "electronic_permittivity": 6.32, "refractive_index_at_589_nm": 2.79, "refractive_index_at_589_nm_by_polarisation": {"across c": 3.0, "along c": 2.33}, "birefringence_at_long_wavelengths": 0.552, "birefringence_at_589_nm": 0.663, "abbe_number": null, "onset_of_direct_absorption_at_1_per_μm_eV": 2.33, "onset_above_band_gap_eV": 0.23, "onset_of_direct_absorption_at_10_per_μm_eV": 2.42, "direct_absorption_at_589_nm_per_μm": 0, "efficiency_of_an_ideal_solar_cell_0.5_μm_thick_by_direct_absorption_percent": 14.0}, "structure": {"cell": {"a": 5.744, "c": 13.197}, "sites": [["Mn", "9d", 0.5, 0, 0.5], ["Cr", "3b", 0, 0, 0.5], ["O", "6c", 0, 0, 0.2384], ["O", "18h", 0.1659, 0.8341, 0.0955]], "relaxed_in": "r²SCAN+U+rVV10 (U = 1.7 eV on Mn and 1 eV on Cr)", "starting_structure": "a calculated one from the Alexandria database"}, "ground_state": {"method": "r²SCAN+U+rVV10", "program": "dft", "energy_above_hull_meV_per_atom": 119, "magnetic_order": "ferromagnetic", "kind_of_order_is_decided_in_this_method": false}, "notes_on_the_results": {"notes": ["Every transition is moved up by 1.49 eV, which makes the least direct gap 2.32 eV, as in HSE06. The band gap in HSE06 is 2.10 eV, and without phonons nothing is absorbed between the two.", "The transition across r²SCAN+U+rVV10's least direct gap, at the zone-boundary point k = (0.5, 0, 0.5), is forbidden or nearly so: its Kane energy 2|p|²/m is under 0.01 eV. The first transition at that point whose mean Kane energy is 1 eV or more lies 2.53 eV higher. But absorption is strong just above that gap, so the transition across the least direct gap doesn't describe the edge.", "The polarisations' onsets lie close together: their spread, from where one reaches 1 per μm to where all do, is 0.04 eV.", "Up to 9 eV, the mean ε₂, smoothed by 0.1 eV, has peaks of 3.0 at 2.9 eV, 7.3 at 4.8 eV and 9.3 at 6.8 eV.", "The mean index rises by 0.2130 from 656 to 486 nm, for an Abbe number of 8.4, which doesn't count, since the crystal absorbs at or near those wavelengths.", "Sunlight (AM1.5G) offers 12.5 mA/cm² above the band gap of 2.10 eV, of which a film 500 nm thick on a mirror, with no reflection at its front, absorbs 8.5 by direct transitions. With only the radiative loss of a perfect absorber with that gap, a film's efficiency would be 14.0%. That is as uncertain as the absorption near the edge.", "The shift exceeds the gap that it corrects, so the strength of the absorption near the edge is uncertain. Where that absorption is strong, the index is uncertain too, even at long wavelengths. In a magnet one shift for all transitions is crude, and those within an ion's own shell, which colour many such crystals, are missing. Local fields would lower the index and the absorption most for light polarised perpendicular to its layers. In our tests on four layered semiconductors, that index less the one within the layers was 0.2 to 0.6 too high, so a large birefringence may be half the real one, and a small one many times too small or of the wrong sign.", "The remaining notes are on the crystal's structure and ground state.", "Another structure of this formula, one from the Materials Project in space group P6_3mc, lies 44 meV per atom below the crystal.", "The magnetic order is undecided, since the lowest states are too close to rank with confidence.", "The gap depends on the order: in r²SCAN+U+rVV10 and on the same k-points, another state, with opposed spins and no net moment, has a gap that is 0.10 eV wider."]}, "run_times": {"this_property": ["HSE06 single point with band energies (12 atoms, 4×4×4 k-mesh, bands at 1 k-point, spin-polarised): 27 s on 16 vCPUs (AMD EPYC).", "r²SCAN+U+rVV10 single point with independent-particle optics (12 atoms, 400 k-points, 110 bands, k·p interpolation between the k-points, spin-polarised): 39 s on 16 vCPUs (AMD EPYC).", "r²SCAN+U+rVV10 single point with independent-particle optics (12 atoms, 400 k-points, 1 k-point for the optics, 36 empty bands, spin-polarised): 30 s on 16 vCPUs (AMD EPYC).", "Together these used 26 vCPU-minutes."]}}